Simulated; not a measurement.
{"formula": "KI", "space_group": "Fm-3m", "property": "infrared spectrum", "method": {"name": "r²SCAN+rVV10, from the harmonic vibrations at Γ and the Born charges, with the response to a field in r²SCAN", "program": "dft", "known_error": "In our tests of r²SCAN on 200 measured infrared and Raman lines of 41 crystals, half of the frequencies were within 1.6% and nine in ten within 7%, soft ones worst, but no intensity was compared with a measurement."}, "notes": ["By symmetry, the optical modes are T1u, seen in infrared spectra alone.", "The lines are at their harmonic, transverse frequencies. Stability away from Γ wasn't calculated. Intensities are areas, averaged over directions and for a mole of the formula as it's written. A relative one has the largest as 100. Only the main shares of the kinetic energy are given.", "The values leave out spin–orbit coupling.", "The remaining notes are on the crystal's structure and ground state.", "The gap of a halide in r²SCAN+rVV10 is typically 25 to 35% too narrow, by our tests.", "With spin–orbit coupling a gap in r²SCAN+rVV10 is usually too narrow, so it needn't be nearer the real one than the gap without."], "caution": "The crystal's structure or ground state is in some doubt; see the notes after the results.", "values": {"infrared_active_lines": 1, "strongest_line_cm-1": 110, "its_intensity_km_per_mol": 120, "total_intensity_km_per_mol": 120, "highest_polar_longitudinal_frequency_cm-1": 143, "lines": [{"frequency_cm-1": 110, "symmetry": "T1u", "relative_intensity": 100, "raman_active": false, "kinetic_energy": "K 76%, I 24%"}]}, "measured": ["The measured highest infrared-active phonon that isn't an LO mode is 101 cm⁻¹, at room temperature, by far-infrared transmission, on a film (Fuller, thesis, 1965).", "A measured frequency includes anharmonicity, which a harmonic one leaves out, and a mode that the measurement doesn't see can lie higher.", "Measured: zone-centre LO phonon 138 cm⁻¹ (derived from TO frequency and measured dielectric constants, Lyddane-Sachs-Teller relation).", "Measured: zone-centre LO phonon 139 cm⁻¹ (cubic)."], "structure": {"cell": {"a": 7.005}, "sites": [["K", "4a", 0, 0, 0], ["I", "4b", 0.5, 0.5, 0.5]], "relaxed_in": "r²SCAN+rVV10", "starting_structure": "a measured one from the Crystallography Open Database"}, "ground_state": {"method": "r²SCAN+rVV10", "program": "dft", "energy_above_hull_meV_per_atom": 0, "magnetic_order": "none"}, "notes_on_the_results": {"notes": ["The Born charges, as means over directions and each element's atoms, are 1.11 for K and −1.11 for I. A flat surface's strongest phonon polariton, at which the permittivity is −1, lies at 135 cm⁻¹.", "The remaining notes are on the crystal's structure and ground state.", "Only estimates put some other structures of this formula higher, so one may still be lower. They rest partly on a stored DFT result in the DFT code's r²SCAN, shifted by a fit to the scale of the DFT code's r²SCAN+rVV10, and partly on structures that a learned potential relaxed, and DFT didn't."]}, "run_times": {"this_property": ["r²SCAN+rVV10 finite-difference Γ-point phonons with their ground state (2 atoms, 5×5×5 k-mesh): 10 s on 4 vCPUs (Intel Xeon).", "r²SCAN DFPT permittivity and Born charges with their ground state (2 atoms, 5×5×5 k-mesh, further k-points of its own for the field's response): 8 s on 4 vCPUs (Intel Xeon).", "Together these used 72 vCPU-seconds."]}}